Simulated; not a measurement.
{"formula": "Ca2PdAuAl4", "space_group": "Amm2", "property": "plasma frequency and Fermi velocity", "method": {"name": "r²SCAN", "program": "The DFT code and BoltzTraP2 26.3.1", "known_error": "In our tests on 28 metals, its plasma frequencies missed the measured ones by 13% in the median and were mostly too high, most of all in the magnets Fe and FeSn, at 1.7 and 2.6 times the measured."}, "notes": ["BoltzTraP2 interpolated the bands from 1540 irreducible k-points. The sums over the Fermi surface are at 300 K, without spin–orbit coupling. The plasma frequency is Drude's, unscreened. All electrons are taken to have one mean free path λ, which isn't calculated. Correlations that make electrons heavier are left out."], "values": {"plasma_frequency_eV": 4.64, "rms_fermi_velocity_1e5_m_per_s": 6.87, "resistivity_times_mean_free_path_1e-16_ohm_m2": 16.7, "lowest_plasma_frequency_eV": 4.11, "highest_plasma_frequency_eV": 5.24, "resistivity_times_mean_free_path_along_best_axis_1e-16_ohm_m2": 14.0, "resistivity_times_mean_free_path_along_worst_axis_1e-16_ohm_m2": 18.7}, "structure": {"cell": {"a": 7.216, "b": 4.262, "c": 10.458}, "sites": [["Ca", "2a", 0, 0, 0], ["Ca", "2b", 0.5, 0, 0.1233], ["Pd", "2a", 0, 0, 0.2766], ["Au", "2b", 0.5, 0, 0.8429], ["Al", "4c", 0.1896, 0, 0.7152], ["Al", "4c", 0.3021, 0, 0.4048]], "relaxed_in": "r²SCAN", "starting_structure": "a calculated one from the Open Quantum Materials Database"}, "ground_state": {"method": "r²SCAN", "program": "dft", "energy_above_hull_meV_per_atom": 23, "magnetic_order": "none"}, "notes_on_the_results": {"notes": ["The plasma frequency is 5.24 eV along b, 4.51 along a and 4.11 along c, with a root mean square of 4.64. On their own k-mesh, these sums have 0.35 states per eV and atom at the Fermi level.", "The resistivity times λ is 14.0 × 10⁻¹⁶ Ω m² along b, 18.3 along c and 18.7 along a, with a harmonic mean of 16.7."]}, "run_times": {"this_property": ["r²SCAN single point with band energies (8 atoms, 288 k-points, bands at 102 k-points): 33 s on 4 vCPUs (AMD EPYC).", "r²SCAN single point with band energies, 6 runs (8 atoms, 288 k-points): from 11 s (bands at 228 k-points) to 54 s (bands at 605 k-points) on 16 vCPUs, summing to 2.3 min.", "BoltzTraP2, band interpolation and Boltzmann transport, 4 runs (8 atoms, 5 bands): from 5 s (102 irreducible k-points) to 18 s (1,540 irreducible k-points) on 4 vCPUs (AMD EPYC), summing to 40 s.", "Together these used 42 vCPU-minutes."]}}